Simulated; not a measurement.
{"formula": "Ag3FeF7", "space_group": "Cm", "property": "Bader charges", "method": {"name": "r²SCAN+U (U = 2.5 eV on Fe), with Bader's analysis of the density", "program": "our DFT code", "known_error": "In our tests on over 100 crystals, our DFT code's and VASP's mean charges of an element differed by 0.01 e in the median, and by about 0.3 e at most, in perchlorates, where our DFT code's match a calculation with all the electrons."}, "notes": ["Sites are numbered by element in the order of the structure's list, and are given only where an element's atoms differ by 0.05 e or more.", "A Bader charge is not an oxidation state: in a salt it's usually smaller, and in an alloy it also counts how the atoms share the space.", "Our own script averages the atoms' charges, and gives any maximum of the density on a bond between two like atoms of a non-metal or metalloid to those atoms.", "The remaining notes are on the crystal's structure and ground state.", "In our tests on five chlorides and bromides, the gap in r²SCAN with a U was up to 1.5 eV too narrow. We have tested no fluoride, whose gap may be several eV too narrow.", "r²SCAN+U can choose the wrong magnetic order, or give one to a crystal that really has none."], "caution": "The crystal's structure or ground state is in some doubt; see the notes after the results.", "structure": {"cell": {"a": 7.988, "b": 7.495, "c": 6.002, "beta": 122.99}, "sites": [["Ag", "2a", 0, 0, 0], ["Ag", "4b", 0.0105, 0.2532, 0.5564], ["Fe", "2a", 0.5079, 0, 1.0563], ["F", "2a", 0.3519, 0, 0.2154], ["F", "2a", 0.6214, 0, 0.8317], ["F", "2a", 1.006, 0, 0.3991], ["F", "4b", 0.1747, 0.3153, 0.2946], ["F", "4b", 0.3447, 0.1969, 0.8261]], "relaxed_in": "r²SCAN+U (U = 2.5 eV on Fe)", "starting_structure": "a calculated one from the Alexandria database"}, "values": {"mean_charges_e": {"Ag": 0.97, "Fe": 2.13, "F": -0.72}, "charges_of_unlike_sites_e": {"Ag1": 0.82, "Ag2": 1.05, "F1": -0.75, "F2": -0.73, "F3": -0.63, "F4": -0.73, "F5": -0.74}, "mean_basin_volumes_Å3": {"Ag": 17.7, "Fe": 7.3, "F": 12.9}}, "ground_state": {"method": "r²SCAN+U", "program": "our DFT code", "energy_above_hull_meV_per_atom": 33, "magnetic_order": "ferrimagnetic"}, "notes_on_the_results": {"notes": ["The remaining notes are on the crystal's structure and ground state.", "The crystal's relaxation moved far from the starting structure.", "Another structure of this formula, one built by analogy with a form of Ag₂NiFeF₇, in space group Cmmm, lies 30 meV per atom below the crystal."]}, "run_times": {"this_property": ["Our DFT code, r²SCAN+U single point with Bader charges (11 atoms, 288 k-points, spin-polarised): 37 s on 16 vCPUs (AMD EPYC)."]}}